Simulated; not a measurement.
{"property": "XPS core-level shifts at a defect", "host": "zinc-blende GaAs", "formula": "GaAs", "space_group": "F-43m", "defect": "B on a site of Ga next to a vacancy of As", "symbol": "B_Ga–v_As(+3)", "charge": 3, "series": ["Core-level shifts of the host's atoms around a guest on a site of Ga next to a vacancy of As in zinc-blende GaAs"], "method": "Every value is calculated by DFT, and not measured, in the plane-wave PAW program VASP 6.6.1. The cell has 216 sites, on a lattice from r²SCAN in our DFT code, with one mean-value k-point, a cutoff of 410 eV, a finer grid for the density than usual and the PAW files As_GW, B_GW and Ga_GW. The Ga that gets a hole has Ga_d_GW instead, whose d shell is in the valence, both with the hole and without, but not in the relaxation or the table of atoms. The start is the lowest state of this charge in an earlier search of many sites, shapes and spins, in r²SCAN and HSE06. Its relaxation is in the meta-GGA r²SCAN, as a closed shell. That state's bonds, charges and core levels are used to choose at most three atoms, within 5.5 Å of the defect. On that structure, r²SCAN, the screened hybrid HSE06 and the GGA PBEsol give each one's binding energy as the difference of two total energies (ΔSCF), without and with a whole core hole. Its electron leaves the cell, the valence electrons relax, and the atoms and the other core electrons are held. The hole has no spin, and there is no spin–orbit coupling. Such an energy holds a constant of the PAW file, so only its shift is given, from a reference in the same supercell. Our own code aligns each cell with the perfect one by its far atoms' core levels, and takes out the potential of a charged defect's images, as Kumagai and Oba's point charges (Phys. Rev. B 89, 195205) in the crystal's calculated static permittivity. Bader charges are from critic2, with the smooth valence density summed in the whole density's basins, so they can differ from all-electron ones. The warm-ups start from neutral atoms' density, which in a charged cell draws a harmless warning from VASP's mixer (BRMIX).", "definitions": "A positive shift is to a higher binding energy. It's that between two peaks of one sample, with one Fermi level, in the limit of few defects. A defect that moves the Fermi level also moves all the peaks together, which isn't counted. A charged defect's own potential is counted, with no screening by free carriers or by a nearby defect of the other sign. The initial-state part is from the Kohn–Sham core level in the ground state, and the screening part is the rest, which is negative where the electrons screen the hole better than at the reference. The final state is the one that an SCF with a closed shell reached, and there are no satellites, widths or intensities. Few atoms lie beside a dilute defect, so a shift doesn't show that its peak could be seen. A small v is a vacancy.", "lab_check": "This method missed its lab check, whose mark was a mean miss of 25%. On 36 shifts of a host's atom with one or two known bonds changed, r²SCAN's mean miss was 0.63 eV, or 56% of the measured shifts' mean size (59% in HSE06 and 52% in PBEsol). Of the 34 that were measured at 0.3 eV or more, it gave 33 the right sign and 1 almost no shift, but it gave the smaller shift of Si–H in silicon the wrong sign. All are lines of O, C, Si, Ge or As, so no metal's line was checked, and none was measured at a lone defect in a bulk crystal. They are of the same bond at a surface, at an interface or in a film, where its strain, screening and charge differ. Our shift was too large in 13 of the 14 where our defect was charged (mostly O–H), and too small in 15 of the 22 where it was neutral. On 6 shifts between two forms of a guest, mostly in heavily doped or implanted samples, r²SCAN's mean miss was 2.55 eV (89%), with every sign right. Most of that miss is from two shifts in SiO₂ between forms of opposite charge, which it made about 2.5 times too large.", "known_error": "In our tests in r²SCAN, a cell about twice as large moved 35 shifts at 16 charged defects by a mean 0.02 eV (1.5% of their mean size) and at most 0.08, and 12 shifts at 6 neutral ones by a mean 0.04 eV (6%) and at most 0.15, at a deep defect in silicon. A cutoff of 600 eV with harder PAW files for the light elements moved 20 shifts by a mean 0.01 eV (0.7%). Like atoms' core levels in the perfect cells differ by up to 0.04 eV, and mostly by under 0.01, so a shift of under 0.1 eV means little. Searching 61 defects again, with three times the random moves, found a lower state at 7 of their 183 stable charges (4%).", "notes": ["With one k-point, atoms that should be alike beside a deep defect in silicon can differ in their places and shifts, and the most shifted of them is the one given. This host's narrow gap probably gives it the same error.", "In our test on one pair of gas molecules, the frozen core of this PAW file for B made the B 1s shift 7% larger than all-electron ΔSCF's in PySCF.", "This PAW file for As freezes the shallow 3d shell that holds the hole, which can put its shifts off, above all beside O or F. "], "lines": [{"line": "B 1s", "atom": "B1", "which": "the defect's own B", "neighbours_in_r²SCAN": "3 As at 2.05 Å", "Bader_charge_in_r²SCAN_e": 0.18, "against": "the line of B_Ga(0) in the same crystal", "no_value": {"r²SCAN": "With the core hole, the far atoms feel about half of the usual charge or less, by a rough test of ours. So unless a filled defect level is only polarised, the valence band may have given the defect much of an electron, leaving a hole spread over the cell, whose energy this cell can't give."}}, {"line": "As 3d", "atom": "As3", "which": "the As whose bonds the defect changes most, or one of several such, which is on or near a site of its own, 2.1 Å from the nearest part of the defect", "neighbours_in_r²SCAN": "1 B at 2.05 Å and 3 Ga at 2.52 to 2.53 Å", "Bader_charge_in_r²SCAN_e": -0.51, "against": "the line of As in the perfect crystal", "shift_eV": {"r²SCAN": 0.93, "HSE06": 0.96, "PBEsol": 0.85}, "agreement_between_methods": "The three methods agree on the sign. They span 0.11 eV, or 12% of their mean size.", "parts_in_r²SCAN_eV": {"initial_state": 0.93, "screening": 0.0}, "alignment_and_images_included_in_r²SCAN_eV": 0.42, "reference_sites_in_r²SCAN": [{"neighbours": "4 Ga at 2.45 Å", "Bader_charge_e": -0.67}]}, {"line": "Ga 2p", "atom": "Ga5", "which": "the Ga whose bonds the defect changes most, or one of several such, which is on or near a site of its own, 3.0 Å from the nearest part of the defect", "neighbours_in_r²SCAN": "3 As at 2.39 Å", "Bader_charge_in_r²SCAN_e": 0.62, "against": "the line of Ga in the perfect crystal", "note": "With the hole the lowest empty level lies only 0.18 eV in r²SCAN and 0.10 eV in PBEsol above the highest filled one, at this k-point. So some charge may have fallen towards that hole, or another final state may lie close by, and this shift is less sure.", "shift_eV": {"r²SCAN": 1.15, "HSE06": 1.24, "PBEsol": 1.07}, "agreement_between_methods": "The three methods agree on the sign. They span 0.17 eV, or 15% of their mean size.", "parts_in_r²SCAN_eV": {"initial_state": 1.19, "screening": -0.04}, "alignment_and_images_included_in_r²SCAN_eV": 0.41, "reference_sites_in_r²SCAN": [{"neighbours": "4 As at 2.45 Å", "Bader_charge_e": 0.67}]}], "structure_in_r²SCAN": {"shape": "One B lies 0.64 Å from a 4-fold site of Ga, with 3 As at 2.05 Å. A 4-fold site of As is empty, 3.09 Å from the B.", "largest_force_eV_per_Å": 0.02, "triplet_above_the_closed_shell_at_this_structure_and_k_point_eV": 0.81, "nearest_and_most_shifted_atoms": {"columns": "atom, x, y and z (Å from the defect's middle), Bader charge (e), and initial-state shift (eV; As 3d, B 1s and Ga 2p) from its own site in the perfect crystal, or for one of the defect's own atoms from its reference. The initial-state shifts of Ga are rough here, with the d shell frozen, which has moved them by up to 0.6 eV, or more than their size", "rows": ["B1 -0.893 -0.894 -0.893 +0.18 +0.73", "As2 -1.823 0.683 -1.823 -0.52 +0.92", "As3 -1.824 -1.822 0.685 -0.51 +0.93", "As4 0.685 -1.821 -1.824 -0.52 +0.93", "Ga5 2.622 -0.814 2.622 +0.62 +1.24", "Ga6 -0.815 2.625 2.621 +0.62 +1.22", "Ga7 2.621 2.625 -0.816 +0.62 +1.22", "Ga8 -3.374 -3.373 -0.582 +0.66 +0.58", "Ga9 -0.582 -3.373 -3.374 +0.66 +0.58", "Ga10 -3.375 -0.581 -3.376 +0.66 +0.59", "Ga11 -0.515 -3.347 2.199 +0.68 +0.75", "Ga12 2.200 -3.347 -0.516 +0.68 +0.75", "Ga13 -3.348 -0.512 2.198 +0.68 +0.76", "Ga14 2.199 -0.512 -3.348 +0.68 +0.76", "Ga15 -3.348 2.200 -0.518 +0.68 +0.75", "Ga16 -0.517 2.200 -3.348 +0.68 +0.75", "As17 -1.963 0.847 3.731 -0.65 +0.76", "As18 3.732 0.848 -1.963 -0.65 +0.76"]}, "references": {"B_Ga(0)": "One B lies on a 4-fold site of Ga, with 4 As at 2.17 Å."}, "primitive_cell_Å": ["2.8340 -2.8341 0.0000", "-2.8340 0.0000 -2.8340", "2.8340 2.8341 0.0000"], "supercell_matrix": [[3, 6, 3], [3, 0, 3], [3, 0, -3]], "nearest_image_Å": 17}, "run_times": ["r²SCAN relaxation in VASP, with core levels and a triplet's single point, 2 runs (215 to 216 atoms): 1,188 to 1,408 s each on 16 vCPUs (AMD EPYC).", "r²SCAN relaxation of the perfect cell in VASP, with core levels (216 atoms): 655 s on 16 vCPUs (AMD EPYC).", "r²SCAN single point in VASP, and its Bader charges in critic2, 3 runs (215 to 216 atoms): 864 to 976 s each on 16 vCPUs (AMD EPYC, Intel Xeon).", "r²SCAN single points without a core hole and with each, in VASP, from a semilocal warm-up, 5 runs (215 to 216 atoms): 730 to 1,416 s each on 16 vCPUs (AMD EPYC, Intel Xeon).", "HSE06 single point without a core hole, in VASP, from a semilocal warm-up, 4 runs (215 to 216 atoms): 1,531 to 2,547 s each on 16 vCPUs (AMD EPYC, Intel Xeon).", "HSE06 single point with a core hole, in VASP, from a semilocal warm-up, 4 runs (215 to 216 atoms): 1,613 to 2,388 s each on 16 vCPUs (AMD EPYC, Intel Xeon).", "PBEsol single points without a core hole and with each, in VASP, from a semilocal warm-up, 4 runs (215 to 216 atoms): 527 to 961 s each on 16 vCPUs (AMD EPYC, Intel Xeon).", "PBEsol single point without a core hole, in VASP, from a semilocal warm-up (216 atoms): 140 s on 16 vCPUs (Intel Xeon)."]}